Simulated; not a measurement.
{"material": "amorphous Ge₂₃Se₅₇Te₂₀", "family": "selector and phase-change alloys", "design": {"base": "Se", "second": "Ge", "second_percent": 23, "third": "Te", "third_percent": 20, "fourth": null, "fourth_percent": 0}, "nominal_atomic_percent": {"Ge": 23.0, "Se": 57.0, "Te": 20.0}, "method": "One cell of this glass, which learned potentials quenched from the melt and DFT then relaxed. One cell's values scatter about the glass's. The melts were cooled under a load, which was chosen to bring six trial glasses near their measured densities. So fast a quench leaves more disorder than a real glass has, and the composition may really crystallise or unmix. VASP then calculated the cells in r²SCAN+rVV10 at one k-point, without spin. A cell counts as relaxed if no force is over 0.15 eV/Å. A learned potential proposes how the ions follow a strain or a field, and directions in which it slides are pinned. That can leave one cell's modulus a fifth too high. The moduli are Voigt's averages, an upper bound. Neighbours are counted within 0.4 Å of the sum of their covalent radii but not across four-membered rings, and their means are over the atoms. The mean bond length averages each kind of bond's median. The formation energy is from the elements' crystals and molecules, whose runs had their own cutoff and k-meshes, with no correction. The electrons' responses are plain r²SCAN's. The spectrum is of independent electrons on a finer mesh, with the empty bands raised by HSE06's shift. Tauc's line is fitted where α is 100,000 to 400,000 per cm. The index is at 1550 nm, from that spectrum alone. The index leaves out the defects' absorption, below the Tauc gap or under 0.25 eV in r²SCAN. A nearly gapless cell's index can be a fifth from the others'.", "check_against_measurements": {"summary": "Against measurements on chalcogenide films and glasses, this method's mean error, and its root-mean-square error in a change, were: density 3% low and 4% (32 cases, and 1 with no value); Young's modulus 14% low and 20% (32 cases); index 7% high and 11% (18 cases); dielectric constant κ 4% high and 24% (8 cases, and 2 with no value); Tauc gap 22% low and 29% (27 cases). Over amorphous materials of all sorts, they were 1% high and 2% for 50 bond lengths, and 1% high and 13% for 53 coordination numbers. Between like materials the Tauc gap did no better than predicting no change. There were too few cases to judge dielectric constant κ. No formation energy or thermal conductivity was compared.", "properties": {"density": {"bar": "met", "least_change_taken_as_resolved": "10%"}, "Young's modulus": {"bar": "missed, with an error in a change of 20%, against a bar of 13% and 44% for predicting no change", "least_change_taken_as_resolved": "22%"}, "refractive index": {"bar": "missed, with an error in a change of 11%, against a bar of 3.5% and 22% for predicting no change", "least_change_taken_as_resolved": "13%"}, "mean bond length": {"bar": "missed, with an error in a change of 2.7% among films, against a bar of 2% and 22% for predicting no change", "least_change_taken_as_resolved": "4%"}, "mean coordination number": {"bar": "missed, with an error in a change of 13% (15% among films), against a bar of 10% and 69% for predicting no change", "least_change_taken_as_resolved": "17%"}}, "failed": {"Tauc gap, between like materials": "an error in a change of 29%, against a bar of 9% and 24% for predicting no change"}}, "atoms_in_the_cell": {"Ge": 23, "Se": 57, "Te": 20}, "density_g_per_cm3": 4.448, "youngs_modulus_gpa": 12.582, "mean_coordination": 2.48, "mean_bond_length_angstrom": 2.448, "formation_energy_ev_per_atom": -0.113, "bulk_modulus_gpa": 10.946, "shear_modulus_gpa": 4.808, "failures": [], "structure_from_the_learned_potential": {"cubic_cell_side_angstrom": 14.859, "positions_angstrom": {"Ge": [[8.827, 14.809, 4.756], [0.766, 9.39, 9.688], [0.786, 1.9, 2.403], [13.385, 12.319, 9.127], [7.033, 4.383, 12.93], [10.475, 11.089, 13.882], [1.609, 4.184, 6.805], [13.219, 11.222, 0.317], [11.483, 5.277, 2.229], [9.589, 8.624, 5.76], [8.846, 3.985, 1.182], [1.286, 14.457, 5.093], [3.473, 8.518, 1.507], [7.221, 11.577, 13.308], [6.501, 0.233, 2.743], [14.267, 5.29, 4.196], [5.285, 13.251, 0.015], [4.832, 6.244, 13.925], [7.272, 6.337, 7.117], [1.583, 11.598, 7.02], [4.53, 4.93, 7.018], [2.157, 8.757, 12.844], [10.504, 6.806, 8.749]], "Se": [[1.63, 9.278, 7.464], [5.066, 7.273, 7.021], [9.505, 6.266, 1.388], [11.439, 8.388, 7.218], [0.761, 7.078, 10.223], [12.005, 5.937, 4.448], [8.481, 10.261, 14.806], [3.371, 3.945, 5.215], [4.937, 11.167, 13.742], [14.689, 13.926, 10.303], [13.953, 2.985, 3.714], [7.186, 6.582, 13.807], [2.9, 8.667, 3.818], [1.888, 9.711, 0.176], [10.192, 9.401, 3.608], [4.722, 3.932, 13.425], [8.859, 0.007, 2.384], [10.791, 3.0, 2.116], [14.817, 2.554, 7.198], [3.412, 14.65, 14.587], [7.053, 4.195, 10.556], [0.311, 6.084, 6.25], [7.304, 13.905, 13.795], [2.983, 1.517, 11.053], [10.224, 3.031, 9.726], [10.103, 12.069, 11.712], [1.547, 3.124, 0.552], [2.931, 12.749, 8.624], [8.072, 10.981, 11.175], [14.125, 12.114, 6.897], [5.415, 12.996, 2.378], [7.836, 9.843, 6.885], [4.239, 7.816, 12.273], [0.037, 12.22, 13.794], [0.368, 6.549, 2.449], [11.44, 12.833, 0.32], [11.183, 13.135, 8.803], [12.101, 9.418, 14.072], [6.585, 0.705, 5.106], [2.251, 12.253, 4.851], [13.399, 10.176, 10.142], [13.888, 14.326, 4.193], [10.282, 1.429, 5.95], [6.718, 4.025, 7.138], [2.948, 4.542, 8.742], [0.814, 2.527, 11.599], [2.283, 10.469, 11.176], [8.174, 7.249, 9.098], [6.811, 3.946, 2.417], [2.599, 0.996, 3.669], [5.65, 9.419, 1.64], [3.524, 6.215, 1.006], [8.53, 6.582, 5.124], [8.668, 2.976, 13.888], [9.16, 12.688, 5.712], [10.755, 5.528, 12.445], [0.241, 7.403, 12.485]], "Te": [[6.303, 1.757, 10.74], [10.836, 4.439, 7.679], [8.151, 0.422, 9.112], [12.026, 14.616, 6.727], [5.45, 2.123, 1.296], [14.024, 10.455, 2.663], [5.472, 8.35, 4.048], [1.47, 0.559, 7.577], [4.728, 13.753, 6.997], [13.277, 13.741, 12.445], [12.416, 2.112, 10.558], [14.463, 14.528, 1.689], [12.657, 3.872, 12.834], [11.522, 7.515, 11.042], [7.121, 11.232, 4.896], [0.142, 1.538, 13.821], [6.518, 13.092, 9.001], [2.991, 14.122, 12.108], [13.463, 6.01, 0.667], [11.823, 11.349, 4.051]]}}, "structure_relaxed_by_dft": {"cubic_cell_side_angstrom": 14.823, "positions_angstrom": {"Ge": [[8.718, 14.736, 4.815], [0.777, 9.403, 9.687], [0.856, 1.921, 2.443], [13.291, 12.275, 9.098], [7.022, 4.294, 12.782], [10.417, 10.877, 13.93], [1.585, 4.247, 6.737], [13.156, 11.108, 0.43], [11.587, 5.328, 2.057], [9.602, 8.601, 5.646], [8.92, 4.027, 1.06], [1.303, 14.462, 5.139], [3.412, 8.477, 1.536], [7.163, 11.417, 13.274], [6.498, 0.309, 2.697], [14.317, 5.386, 4.123], [5.261, 13.22, 14.807], [4.891, 6.274, 13.825], [7.379, 6.252, 7.037], [1.619, 11.657, 7.066], [4.558, 4.942, 6.963], [2.126, 8.752, 12.849], [10.693, 6.887, 8.594]], "Se": [[1.744, 9.328, 7.508], [5.196, 7.256, 7.065], [9.613, 6.316, 1.176], [11.502, 8.548, 7.071], [0.797, 7.084, 10.187], [12.062, 6.085, 4.251], [8.39, 10.138, 0.032], [3.36, 4.073, 5.131], [4.854, 11.114, 13.745], [14.41, 13.931, 10.383], [13.96, 3.073, 3.666], [7.248, 6.543, 13.546], [2.845, 8.448, 3.85], [1.792, 9.651, 0.233], [10.121, 9.449, 3.5], [4.69, 3.97, 13.293], [8.865, 0.103, 2.434], [10.864, 3.055, 2.032], [14.73, 2.659, 7.125], [3.385, 14.638, 14.595], [6.986, 3.916, 10.426], [0.307, 6.188, 6.212], [7.288, 13.771, 13.663], [2.895, 1.491, 11.023], [10.238, 3.134, 9.431], [10.106, 11.787, 11.715], [1.722, 3.067, 0.579], [2.807, 12.94, 8.706], [8.067, 10.672, 11.211], [14.101, 12.07, 6.887], [5.406, 13.033, 2.358], [7.842, 9.745, 6.838], [4.229, 7.881, 12.237], [14.746, 12.098, 13.755], [0.52, 6.579, 2.376], [11.336, 12.679, 0.388], [11.041, 12.883, 8.623], [12.047, 9.212, 14.269], [6.471, 0.72, 5.061], [2.317, 12.271, 4.898], [13.349, 10.139, 10.131], [13.88, 14.375, 4.225], [9.993, 1.332, 6.269], [6.719, 3.964, 6.988], [2.955, 4.543, 8.669], [0.808, 2.686, 11.652], [2.255, 10.498, 11.2], [8.346, 7.087, 9.025], [6.89, 4.017, 2.316], [2.646, 1.037, 3.75], [5.515, 9.531, 1.677], [3.635, 6.188, 0.974], [8.621, 6.501, 5.043], [8.673, 2.919, 13.784], [9.016, 12.586, 5.674], [10.499, 5.59, 12.19], [0.25, 7.357, 12.452]], "Te": [[6.185, 1.542, 10.929], [11.234, 4.575, 7.548], [8.215, 0.038, 9.731], [11.909, 14.623, 6.806], [5.492, 2.202, 1.244], [13.97, 10.534, 2.81], [5.475, 8.423, 4.066], [1.325, 0.601, 7.625], [4.783, 13.871, 7.265], [13.002, 13.59, 12.523], [12.178, 2.09, 10.594], [14.517, 14.51, 1.75], [12.431, 4.049, 12.732], [11.533, 7.567, 10.953], [6.92, 11.02, 4.85], [0.057, 1.775, 13.831], [6.631, 12.767, 9.013], [2.697, 14.123, 12.18], [13.693, 5.782, 0.561], [11.651, 11.432, 4.04]]}}, "run_times": ["melt and quench on a learned NEP in LAMMPS, and an anneal on PET-MAD-S 1.6, 6 runs (100 atoms): 1,378 to 1,406 s each on 4 vCPUs (AMD EPYC).", "r²SCAN+rVV10 relaxation in VASP, 6 runs (100 atoms): 576 to 2,494 s each on 16 vCPUs (AMD EPYC, Intel Xeon).", "r²SCAN response to a field in VASP, 4 runs (100 atoms): 2,333 to 4,061 s each on 16 vCPUs (AMD EPYC).", "r²SCAN+rVV10 force constants in VASP, 4 runs (100 atoms): 737 to 1,344 s each on 16 vCPUs (AMD EPYC).", "r²SCAN+rVV10 elastic constants in VASP, 6 runs (100 atoms): 872 to 1,889 s each on 16 vCPUs (AMD EPYC, Intel Xeon).", "HSE06 levels in VASP, 4 runs (100 atoms): 250 to 346 s each on 16 vCPUs (AMD EPYC).", "r²SCAN optical spectrum in VASP, 4 runs (100 atoms): 527 to 1,069 s each on 16 vCPUs (AMD EPYC)."]}